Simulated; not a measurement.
{"formula": "Hf2MoZn", "space_group": "P4/mmm", "property": "relaxed structure and formation energy", "method": {"name": "r²SCAN", "program": "dft", "known_error": "On alloys and other crystals with few anions or none in our tests, it missed measured formation enthalpies by 0.05 eV per atom and volumes by 1.5% on average. Its competing phases and elements may have used any of our builds. Put on one zero, their energies agreed within 0.13 meV per atom in nine of ten, but about one magnetic run in fifty ended in another state."}, "notes": ["A learned potential took the relaxation's first steps, and DFT finished it. No distortion of lower symmetry was looked for, except any that an order of spins or orbitals brings, so the crystal may be unstable against one.", "The values with spin–orbit coupling rest on a further run, with no atom moved. All the others leave it out.", "The hull is built from a list of measured and predicted phases of these elements, in the same method. Most of those were relaxed by a learned potential and then loosely by DFT, which in a few left the potential's cell as it was.", "In our tests the cohesive energies of 22 transition metals missed by 0.4 eV per atom on average, and a compound carries its elements' errors in proportion.", "The states at the Fermi level are averaged over about 0.1 eV.", "The formation energy is relative to hcp Hf, bcc Mo and hcp Zn."], "structure": {"cell": {"a": 4.568, "c": 3.439}, "sites": [["Hf", "2e", 0, 0.5, 0.5], ["Mo", "1a", 0, 0, 0], ["Zn", "1c", 0.5, 0.5, 0]], "relaxed_in": "r²SCAN", "before_relaxation": {"source": "a calculated one from the Alexandria database", "space_group": "P4/mmm", "cell": {"a": 4.588, "c": 3.457}, "sites": [["Hf", "2e", 0, 0.5, 0.5], ["Mo", "1a", 0, 0, 0], ["Zn", "1c", 0.5, 0.5, 0]]}}, "values": {"formation_energy_eV_per_atom": -0.146, "energy_above_hull_meV_per_atom": 55, "cohesive_energy_eV_per_atom": 5.1, "band_gap_eV": 0.0, "states_at_fermi_level_per_eV_per_atom": 0.86, "unenhanced_sommerfeld_coefficient_mJ_per_K2_per_mol_of_atoms": 2.02, "density_g_per_cm3": 12.0, "volume_Å3_per_atom": 17.94, "magnetic_order": "none", "formation_energy_with_spin_orbit_eV_per_atom": -0.15, "band_gap_with_spin_orbit_eV": 0.0, "states_at_fermi_level_with_spin_orbit_per_eV_per_atom": 0.88, "dimensions_of_bonding": 3, "is_polar": false, "nearest_neighbours_Å": {"Hf–Mo": 2.86, "Hf–Zn": 2.86}, "neighbours": {"Hf": "4 Mo at 2.86 Å, 4 Zn at 2.86 Å and 6 Hf (4 at 3.23 and 2 at 3.44 Å)", "Mo": "8 Hf at 2.86 Å and 4 Zn at 3.23 Å", "Zn": "8 Hf at 2.86 Å and 4 Mo at 3.23 Å"}, "shortest_distances_of_other_pairs_Å": {"Mo–Mo": 3.44, "Zn–Zn": 3.44}, "lowest_mixture_of_other_formulas": [{"formula": "Hf3MoZn2", "space_group": "Cmmm", "share_of_atoms": 0.5, "formation_energy_eV_per_atom": -0.22, "structure_is_from": "Alexandria"}, {"formula": "HfMo2", "space_group": "Fd-3m", "share_of_atoms": 0.25, "formation_energy_eV_per_atom": -0.166, "structure_is_from": "the Materials Project"}, {"formula": "Hf2Zn", "space_group": "I4/mmm", "share_of_atoms": 0.25, "formation_energy_eV_per_atom": -0.202, "structure_is_from": "the Materials Project"}], "energy_above_that_mixture_meV_per_atom": 55}, "notes_on_the_results": {"notes": ["Another structure of this formula, one from OQMD in space group P4/mmm too but with its atoms arranged differently, lies 49 meV per atom below the crystal. That structure has a formation energy of −0.196 eV per atom and 18.2 Å³ per atom, and is listed with 4 atoms in its primitive cell. On its own mesh of k-points, that structure's gap is zero in r²SCAN.", "No lower state came from starting with parallel or opposed spins."]}, "run_times": {"relaxation_and_ground_state": ["The learned potential PET-MAD, first guess at the structure, which DFT may not use (4 atoms): 12 s on 4 vCPUs (AMD EPYC).", "r²SCAN single point, 14 runs: from 6 s (4 atoms, 175 k-points, spin-polarised) to 28 s (8 atoms, 216 k-points, spin-polarised, light settings) on 4 vCPUs (Intel Xeon), summing to 3.2 min.", "r²SCAN relaxation (4 atoms, 504 k-points, 5 steps): 9 s on 4 vCPUs (Intel Xeon).", "r²SCAN relaxation (4 atoms, 2,904 k-points, 5 steps): 10 s on 16 vCPUs (AMD EPYC).", "r²SCAN single point with band energies (4 atoms, 588 k-points, bands at 283 k-points): 12 s on 4 vCPUs (Intel Xeon).", "r²SCAN single point with density of states (4 atoms, 2,000 k-points): 22 s on 4 vCPUs (Intel Xeon).", "r²SCAN+SOC single point with density of states (4 atoms, 2,000 k-points): 11 s on 16 vCPUs (AMD EPYC).", "Together these used 22 vCPU-minutes."]}}